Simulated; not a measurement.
{"material": "amorphous SiO₂/largely crystalline HfO₂ with an oxide layer of 75% Pb and 25% Cs", "family": "dipole layers between amorphous silica and largely crystalline hafnia", "design": {"dopant": "Cs", "codopant": "Pb", "share": 75}, "added_cations_1e14_per_cm2": {"Cs": 1.81, "Pb": 5.44}, "method": "Learned potentials made this structure. NEP89 quenched the two films, and PET-MAD relaxed them, and then, with every mass set to 25 u, melted the middle of the stack at 5000 K, held it at 3200 K for 4.5 ps, cooled it to 1400 K in 9 ps and then to 100 K, and relaxed it. r²SCAN at 500 eV (PAW, Γ point, dipole correction) then relaxed it for up to 12 steps, towards 0.12 eV/Å. Atoms tagged 0 stayed where the potentials put them, and those tagged 2 moved as one body. The undoped stacks' and crystalline oxides' values were calculated beforehand in the DFT code, with the same PAW files. A threshold shift is the vacuum step of a blank, which is the same stack with a layer of HfO₂, less this stack's.", "check_against_measurements": "This method missed its check: for six elements, differences between mean shifts were 0.32 V off, where 0.25 was allowed and predicting no change gives 0.44. That supports a large change's direction, and not its size. The other quantities are unchecked. No measured shift was compared for Cs. No measured shift was compared for Pb.", "limits": "There is no silicon channel, gate metal or fixed charge, and the layer was put at the interface by hand. The potentials have no explicit long-range electrostatics. PET-MAD's energies favour large dipoles more than r²SCAN's do, so it probably exaggerates differences between layers. The slab's free faces can set its gap. The melt's height is fixed by an assumed volume for each oxide, which the added thickness mostly repeats.", "note": "This is one small glass. Its step scatters from glass to glass by 0.6 to 1.2 V, depending on the layer, so only the mean of many is a prediction. A state's shares are as the DFT code divides it among the atoms, and another division would give other shares.", "zero_of_the_shifts": "The blank only adds HfO₂ to HfO₂, which should shift nothing, yet its vacuum step lies 0.26 ± 0.05 V from that of the stack with no layer, for an unknown cause. So the zero of these shifts is unsure by about that much, and those from the blank were mostly more negative than the measured ones.", "threshold_shift_of_all_cells_V": {"mean": -1.32, "standard_error": 0.08, "cells": 127, "mean_from_the_stack_with_no_layer": -1.052}, "r2SCAN": {"vacuum_step_hafnia_less_silica_eV": -1.046, "slab_gap_eV": 2.667, "highest_filled_state_shares": {"O": 0.91, "Si": 0.05, "Hf": 0.0, "Cs": 0.03, "Pb": 0.0}, "lowest_empty_state_shares": {"O": 0.38, "Si": 0.02, "Hf": 0.02, "Cs": 0.0, "Pb": 0.58}, "threshold_shift_V": -0.85, "largest_force_left_eV_per_angstrom": 0.127, "dopants": {"Cs": {"effective_coordination_number": 7.03, "oxygen_bond_angstrom": 3.011, "share_of_its_oxygens_on_Si": 1.0, "share_of_its_oxygens_on_Hf": 0.07}, "Pb": {"effective_coordination_number": 3.28, "oxygen_bond_angstrom": 2.35, "share_of_its_oxygens_on_Si": 0.53, "share_of_its_oxygens_on_Hf": 0.6}}, "Si_O_Si_bridges": 42, "oxygens_on_one_Si": 12, "O_O_bonds": 0}, "structure_from_the_learned_potentials": {"cell_angstrom": [10.5, 10.5, 30.0], "elements": "O O O O Si Si O Si Si Si Si O O Si O O O O Si O O O Si O O O Si Si O Si Si Si Si O O O O Si O O O Si O Si O O O O Si O O O O O O Si Si O Si O O O O O Si O O O O Si O O Hf O O O O O O O O O O O O O O Hf O Hf O Hf O O Hf O O O O O Hf Hf O Hf O O O O O Hf O Hf Hf Hf O Hf O Hf O Hf O O O O O O Hf Hf Hf O Hf O O O Hf Hf Hf O O O O Hf Hf O O Cs Pb Pb O O O O Pb O Pb Pb O Cs Pb", "tags": "111001101011111101001001001001000101011101111011100000110100111010100101112111121122211222112212121121212222222112221212121211122212112121121112111111111111111", "positions_angstrom": [[1.664, 3.288, 10.614], [0.465, 4.39, 18.815], [1.546, 10.328, 14.691], [1.158, 9.436, 7.391], [10.282, 9.322, 8.198], [6.21, 5.618, 12.717], [5.021, 8.327, 12.762], [3.871, 9.848, 6.706], [1.903, 0.079, 13.149], [7.702, 5.45, 6.657], [3.718, 0.267, 9.57], [3.882, 6.983, 10.925], [1.212, 5.81, 11.196], [6.882, 0.437, 16.099], [2.618, 7.47, 13.505], [7.178, 6.254, 13.829], [6.388, 6.367, 6.458], [0.876, 9.715, 12.189], [8.786, 3.986, 9.05], [4.925, 8.612, 6.536], [10.242, 4.572, 9.344], [4.45, 1.598, 9.027], [5.206, 7.167, 7.219], [9.183, 4.234, 12.848], [5.641, 7.363, 8.784], [8.546, 9.056, 5.618], [3.875, 7.148, 12.581], [4.771, 2.083, 7.514], [7.656, 3.997, 5.923], [1.22, 4.778, 10.04], [1.164, 9.407, 5.78], [3.706, 4.853, 8.114], [9.131, 0.048, 6.021], [4.796, 4.991, 9.335], [3.899, 6.18, 7.178], [8.082, 3.551, 10.435], [9.299, 10.493, 7.65], [8.028, 3.443, 12.053], [8.051, 1.921, 12.57], [1.69, 1.63, 12.643], [9.624, 7.906, 7.737], [10.144, 10.226, 11.235], [1.491, 2.793, 17.231], [7.709, 0.438, 13.037], [4.615, 9.993, 10.661], [0.422, 7.996, 5.372], [2.321, 0.736, 10.228], [6.343, 6.218, 11.167], [5.156, 6.419, 10.054], [3.931, 3.467, 7.282], [6.352, 2.299, 7.382], [4.395, 0.877, 6.471], [0.125, 0.099, 5.314], [2.744, 9.601, 5.521], [7.133, 1.93, 16.782], [1.405, 1.804, 11.034], [9.46, 7.758, 6.101], [8.779, 10.023, 12.139], [7.792, 2.586, 6.728], [8.871, 6.288, 5.881], [6.568, 4.021, 12.56], [6.194, 0.112, 12.628], [4.63, 5.777, 13.132], [8.246, 1.367, 5.738], [4.84, 9.842, 12.26], [8.867, 2.793, 7.939], [10.369, 1.284, 10.831], [2.251, 5.004, 8.813], [7.91, 5.144, 8.263], [0.87, 4.34, 17.186], [3.472, 9.816, 8.294], [10.223, 9.378, 9.835], [1.983, 2.42, 19.307], [3.272, 7.651, 19.058], [1.509, 9.464, 24.683], [6.047, 0.692, 19.063], [0.757, 7.731, 18.953], [8.311, 4.19, 19.091], [5.746, 5.919, 20.484], [6.751, 5.966, 24.686], [3.236, 9.472, 20.923], [5.976, 7.875, 18.767], [1.823, 7.713, 22.866], [9.567, 9.469, 24.634], [9.563, 5.973, 24.641], [8.626, 0.824, 18.987], [0.482, 2.507, 20.659], [5.604, 0.716, 24.255], [4.354, 4.223, 22.673], [8.196, 5.969, 23.164], [7.456, 9.701, 17.07], [4.634, 7.705, 20.518], [4.354, 0.716, 22.668], [7.079, 4.218, 22.87], [7.252, 6.019, 19.132], [7.078, 0.717, 22.87], [3.256, 5.965, 21.009], [4.31, 5.976, 24.631], [8.475, 5.956, 20.992], [0.735, 0.66, 18.857], [5.608, 4.217, 24.258], [4.626, 0.681, 20.565], [7.078, 7.718, 22.872], [4.553, 4.168, 20.55], [1.827, 0.716, 22.866], [9.606, 0.717, 22.68], [9.565, 2.467, 24.635], [6.752, 9.468, 24.686], [1.824, 4.22, 22.86], [2.942, 9.465, 23.15], [4.31, 9.468, 24.623], [9.91, 0.694, 20.584], [2.002, 9.386, 19.183], [0.361, 0.715, 24.261], [9.605, 4.22, 22.681], [5.603, 7.717, 24.259], [2.354, 9.398, 17.124], [0.362, 4.216, 24.262], [5.777, 9.408, 20.774], [0.359, 7.714, 24.264], [0.518, 9.479, 20.735], [1.508, 5.962, 24.684], [8.478, 9.531, 20.952], [1.508, 2.469, 24.677], [5.768, 3.844, 18.809], [3.227, 2.424, 21.016], [7.168, 2.397, 19.388], [2.944, 5.967, 23.153], [8.194, 9.468, 23.162], [4.311, 2.468, 24.622], [9.751, 4.271, 20.552], [6.752, 2.467, 24.682], [7.811, 0.329, 14.674], [3.264, 0.805, 19.003], [8.196, 2.467, 23.161], [9.896, 7.712, 20.541], [2.943, 2.469, 23.148], [5.762, 2.458, 20.871], [8.465, 2.451, 21.021], [9.606, 7.714, 22.68], [0.511, 5.954, 20.765], [1.969, 6.038, 19.284], [7.229, 9.488, 19.267], [4.353, 7.716, 22.67], [6.797, 5.785, 17.138], [9.226, 6.945, 11.427], [8.288, 4.456, 14.922], [5.972, 7.867, 16.39], [5.367, 0.014, 15.775], [3.507, 10.4, 12.981], [10.24, 4.415, 16.07], [8.472, 7.689, 19.078], [1.447, 8.095, 15.449], [3.088, 4.176, 19.156], [3.278, 0.738, 16.278], [9.962, 1.134, 17.042], [1.9, 5.599, 17.172], [1.713, 4.49, 13.631], [5.546, 3.942, 16.672]]}, "structure_after_r2SCAN": {"cell_angstrom": [10.5, 10.5, 30.0], "elements": "O O O O Si Si O Si Si Si Si O O Si O O O O Si O O O Si O O O Si Si O Si Si Si Si O O O O Si O O O Si O Si O O O O Si O O O O O O Si Si O Si O O O O O Si O O O O Si O O Hf O O O O O O O O O O O O O O Hf O Hf O Hf O O Hf O O O O O Hf Hf O Hf O O O O O Hf O Hf Hf Hf O Hf O Hf O Hf O O O O O O Hf Hf Hf O Hf O O O Hf Hf Hf O O O O Hf Hf O O Cs Pb Pb O O O O Pb O Pb Pb O Cs Pb", "tags": "111001101011111101001001001001000101011101111011100000110100111010100101112111121122211222112212121121212222222112221212121211122212112121121112111111111111111", "positions_angstrom": [[1.68, 3.234, 10.557], [1.016, 4.009, 18.23], [1.394, 10.263, 14.667], [1.158, 9.436, 7.391], [10.282, 9.322, 8.198], [6.429, 5.643, 12.679], [5.121, 8.394, 12.746], [3.871, 9.848, 6.706], [1.8, 0.027, 13.143], [7.702, 5.45, 6.657], [3.705, 0.271, 9.558], [4.007, 6.929, 10.952], [1.325, 5.755, 11.214], [7.289, 0.066, 15.804], [2.747, 7.398, 13.447], [7.448, 6.285, 13.735], [6.388, 6.367, 6.458], [0.766, 9.696, 12.173], [8.786, 3.986, 9.05], [4.925, 8.612, 6.536], [10.23, 4.566, 9.404], [4.45, 1.598, 9.027], [5.206, 7.167, 7.219], [9.344, 4.184, 12.595], [5.641, 7.363, 8.784], [8.546, 9.056, 5.618], [4.046, 7.155, 12.58], [4.771, 2.083, 7.514], [7.656, 3.997, 5.923], [1.237, 4.745, 10.045], [1.164, 9.407, 5.78], [3.706, 4.853, 8.114], [9.131, 0.048, 6.021], [4.824, 4.971, 9.318], [3.899, 6.18, 7.178], [7.998, 3.473, 10.349], [9.299, 10.493, 7.65], [8.1, 3.416, 11.956], [8.109, 1.912, 12.521], [1.633, 1.573, 12.606], [9.624, 7.906, 7.737], [10.103, 10.212, 11.137], [2.052, 2.45, 16.614], [7.716, 0.403, 12.824], [4.574, 10.003, 10.672], [0.422, 7.996, 5.372], [2.296, 0.698, 10.206], [6.477, 6.19, 11.108], [5.247, 6.379, 10.037], [3.931, 3.467, 7.282], [6.352, 2.299, 7.382], [4.395, 0.877, 6.471], [0.125, 0.099, 5.314], [2.744, 9.601, 5.521], [7.476, 1.579, 16.452], [1.373, 1.764, 10.994], [9.46, 7.758, 6.101], [8.632, 9.994, 11.802], [7.792, 2.586, 6.728], [8.871, 6.288, 5.881], [6.692, 4.034, 12.569], [6.121, 0.272, 12.597], [4.885, 5.862, 13.189], [8.246, 1.367, 5.738], [4.816, 9.895, 12.26], [8.867, 2.793, 7.939], [10.342, 1.269, 10.755], [2.251, 5.004, 8.813], [7.91, 5.144, 8.263], [1.423, 3.985, 16.627], [3.472, 9.816, 8.294], [10.303, 9.326, 9.803], [2.521, 1.995, 18.713], [3.813, 7.22, 18.498], [2.072, 9.017, 24.075], [6.557, 0.21, 18.485], [1.301, 7.302, 18.335], [8.861, 3.754, 18.449], [6.291, 5.468, 19.969], [7.315, 5.519, 24.078], [3.785, 9.047, 20.33], [6.524, 7.397, 18.28], [2.387, 7.267, 22.258], [10.13, 9.022, 24.025], [10.126, 5.526, 24.032], [9.116, 0.341, 18.441], [1.023, 2.086, 20.031], [6.167, 0.269, 23.646], [4.917, 3.776, 22.065], [8.759, 5.522, 22.556], [7.943, 9.269, 16.588], [5.203, 7.269, 19.939], [4.917, 0.269, 22.06], [7.642, 3.771, 22.262], [7.744, 5.58, 18.564], [7.642, 0.27, 22.262], [3.797, 5.502, 20.41], [4.873, 5.529, 24.023], [9.014, 5.514, 20.382], [1.279, 0.259, 18.199], [6.171, 3.771, 23.65], [5.182, 0.237, 19.973], [7.641, 7.271, 22.264], [5.097, 3.726, 19.962], [2.39, 0.269, 22.258], [10.169, 0.271, 22.072], [10.129, 2.021, 24.027], [7.316, 9.021, 24.078], [2.387, 3.773, 22.252], [3.505, 9.018, 22.542], [4.874, 9.022, 24.015], [10.434, 0.273, 19.949], [2.551, 8.964, 18.627], [0.924, 0.269, 23.653], [10.168, 3.773, 22.073], [6.166, 7.27, 23.65], [2.945, 8.905, 16.574], [0.925, 3.77, 23.654], [6.326, 8.98, 20.239], [0.922, 7.268, 23.656], [1.064, 9.059, 20.106], [2.071, 5.516, 24.076], [9.05, 9.044, 20.368], [2.072, 2.023, 24.069], [6.318, 3.489, 18.274], [3.758, 1.996, 20.399], [7.698, 1.943, 18.734], [3.507, 5.521, 22.545], [8.757, 9.021, 22.554], [4.874, 2.022, 24.014], [10.266, 3.835, 19.939], [7.316, 2.02, 24.074], [8.122, 0.068, 14.352], [3.804, 0.375, 18.398], [8.759, 2.02, 22.552], [10.426, 7.279, 19.926], [3.506, 2.022, 22.54], [6.302, 2.007, 20.251], [9.015, 2.03, 20.399], [10.169, 7.268, 22.072], [1.053, 5.531, 20.182], [2.518, 5.622, 18.738], [7.773, 9.023, 18.714], [4.916, 7.269, 22.062], [7.177, 5.38, 16.584], [9.434, 6.961, 11.496], [8.707, 4.193, 14.781], [6.347, 7.466, 15.748], [5.797, -0.42, 15.462], [3.432, 10.33, 13.018], [10.774, 4.07, 15.53], [9.028, 7.217, 18.451], [1.602, 7.631, 15.38], [3.652, 3.75, 18.51], [3.778, 0.328, 15.852], [10.607, 0.919, 16.285], [2.44, 5.258, 16.575], [2.332, 4.294, 13.363], [5.775, 3.621, 16.219]]}, "run_times": ["melt and quench of 2 cells with the learned potential PET-MAD, 64 runs (159 atoms): 3,173 to 6,071 s each on 4 vCPUs (AMD EPYC).", "r²SCAN relaxation, 127 runs (159 atoms): 117 to 1,198 s each on 16 vCPUs (AMD EPYC, Intel Xeon).", "HSE06 single point, 4 runs (159 atoms): 474 to 796 s each on 16 vCPUs (AMD EPYC, Intel Xeon)."]}